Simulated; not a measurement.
{"formula": "SrCo3P2", "space_group": "C2/m", "property": "electric field gradients and quadrupole couplings", "method": {"name": "r²SCAN", "program": "dft", "known_error": "In our tests on 74 crystals, none a known magnet or with a U, 83 quadrupole couplings lay typically 10% from the measured ones, but small ones can be far off, and in four salts with nearly degenerate d orbitals Fe's Mössbauer splittings were mostly 1.6 to 3 times too large."}, "notes": ["The gradients are for atoms at rest. Vzz is the tensor's principal value of largest size. A coupling is the size of eQVzz/h, for the isotope's tabulated quadrupole moment Q (Stone, IAEA, INDC(NDS)-0833, 2021). A site's number counts its element's sites in the structure's order.", "The gradients are those of the magnetic state, whose order, uneven filling of the orbitals or slight distortion can give a site a gradient or an asymmetry that the structure's symmetry forbids. Where it makes a site's atoms differ, the largest is given. An NQR line leaves out the hyperfine field of that order, which would split it.", "The remaining notes are on the crystal's structure and ground state.", "r²SCAN puts the magnetic metals Cr, Fe and Co too low in energy beside many of their compounds, so one that has been made can seem unstable, most of all where that element is among its competing phases.", "r²SCAN can give a metal moments that are too large, or that the real one lacks, and can choose the wrong order."], "caution": "Some of these results are doubtful; see the notes after them.", "structure": {"cell": {"a": 15.581, "b": 3.682, "c": 9.369, "beta": 100.78}, "sites": [["Sr", "2a", 0, 0, 0], ["Sr", "4i", 0.1462, 0, 0.715], ["Co", "2d", 0, 0.5, 0.5], ["Co", "4i", 0.064, 0, 0.3595], ["Co", "4i", 0.2218, 0, 0.4031], ["Co", "4i", 0.3005, 0, 0.0026], ["Co", "4i", 0.3605, 0, 0.7708], ["P", "4i", 0.1995, 0, 0.1502], ["P", "4i", 0.3536, 0, 0.5371], ["P", "4i", 0.5011, 0, 0.2582]], "relaxed_in": "r²SCAN", "starting_structure": "a guess, made by putting other elements into a known structure and scaling its cell"}, "values": {"sites": {"Sr1": {"Vzz_1e21_V_per_m2": -6.47, "asymmetry": 0.19, "isotope": "87Sr", "quadrupole_coupling_size_MHz": 47.7, "highest_NQR_line_MHz": 7.93}, "Sr2": {"Vzz_1e21_V_per_m2": -3.94, "asymmetry": 0.05, "isotope": "87Sr", "quadrupole_coupling_size_MHz": 29.1, "highest_NQR_line_MHz": 4.84}, "Co1": {"Vzz_1e21_V_per_m2": 2.98, "asymmetry": 0.62, "Vzz_axis": "towards a neighbouring P", "isotope": "59Co", "quadrupole_coupling_size_MHz": 30.2, "highest_NQR_line_MHz": 6.22}, "Co2": {"Vzz_1e21_V_per_m2": -0.95, "asymmetry": 0.69, "Vzz_axis": "at 67° to its shortest bond (to P)", "isotope": "59Co", "quadrupole_coupling_size_MHz": 9.63, "highest_NQR_line_MHz": 1.96}, "Co3": {"Vzz_1e21_V_per_m2": -1.54, "asymmetry": 0.81, "Vzz_axis": "towards a neighbouring Co", "isotope": "59Co", "quadrupole_coupling_size_MHz": 15.6, "highest_NQR_line_MHz": 3.11}, "Co4": {"Vzz_1e21_V_per_m2": -8.69, "asymmetry": 0.67, "Vzz_axis": "towards a neighbouring Co", "isotope": "59Co", "quadrupole_coupling_size_MHz": 88.2, "highest_NQR_line_MHz": 18.0}, "Co5": {"Vzz_1e21_V_per_m2": -2.54, "asymmetry": 0.45, "Vzz_axis": "along c (towards a neighbouring P)", "isotope": "59Co", "quadrupole_coupling_size_MHz": 25.8, "highest_NQR_line_MHz": 5.41}, "P1": {"Vzz_1e21_V_per_m2": 1.82, "asymmetry": 0.34}, "P2": {"Vzz_1e21_V_per_m2": -1.39, "asymmetry": 0.15}, "P3": {"Vzz_1e21_V_per_m2": 1.93, "asymmetry": 0.58}}}, "ground_state": {"method": "r²SCAN", "program": "dft", "energy_above_hull_meV_per_atom": 127, "magnetic_order": "ferrimagnetic"}, "notes_on_the_results": {"notes": ["By Löwdin's projections, Co1's d orbitals hold 7.93 electrons, and dxy + dx²−y² − (dxz + dyz)/2 − dz² is +0.12, with z along the axis of Vzz; Co4's d orbitals hold 7.87 electrons, and dxy + dx²−y² − (dxz + dyz)/2 − dz² is −0.10, with z along the axis of Vzz; Co5's d orbitals hold 8.01 electrons, and dxy + dx²−y² − (dxz + dyz)/2 − dz² is +0.01, with z along the axis of Vzz. These counts move charge from anions to cations, so they compare only between sites with like neighbours, and to about 0.03 electron. A positive imbalance makes Vzz more positive, but uneven p orbitals, which aren't counted, often outweigh it.", "At Sr1, Sr2, P1, P2 and P3, a coarser mesh of k-points may change the gradient by up to a quarter, or by 0.04 × 10²¹ V/m² where it is small.", "Where the asymmetry is near 1, Vzz's sign and axis say little.", "The remaining notes are on the crystal's structure and ground state.", "The crystal's relaxation moved far from the starting structure."]}, "run_times": {"this_property": ["r²SCAN single point with electric field gradients, 2 runs (18 atoms, spin-polarised): 4.6 min (400 k-points) and 7.2 min (800 k-points) on 16 vCPUs (Intel Xeon).", "r²SCAN single point (18 atoms, 480 k-points, spin-polarised): 5.8 min on 16 vCPUs (Intel Xeon).", "Together these used 4.7 vCPU-hours."]}}